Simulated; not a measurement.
{"formula": "Pb2MgTeO6", "space_group": "R-3", "property": "band gap", "method": {"name": "HSE06, without phonons or spin–orbit coupling, but for the values that name the coupling", "program": "dft", "known_error": "In our tests on crystals other than halides to which it gave 4 to 6 eV, HSE06 missed 14 measured band gaps by 0.4 eV on average, nearly always too narrow, and 28 edges of absorption by as much, either way."}, "notes": ["The change that spin–orbit coupling makes to the gap is from HSE06 made self-consistent with it.", "Coordinates of k are in the reciprocal axes of the conventional cell."], "structure": {"cell": {"a": 5.668, "c": 13.778}, "sites": [["Pb", "6c", 0, 0, 0.2516], ["Mg", "3a", 0, 0, 0], ["Te", "3b", 0, 0, 0.5], ["O", "18f", 0.0158, 0.4714, 0.2475]], "relaxed_in": "r²SCAN", "starting_structure": "a calculated one from the Alexandria database"}, "values": {"band_gap_eV": 4.02, "gap_type": "indirect", "valence_top_at": "zone-boundary point k = (0, 0.5, 1)", "conduction_bottom_at": "Γ", "least_direct_gap_eV": 4.35, "least_direct_gap_at": "zone-boundary point k = (0, 0.5, 1)", "band_gap_with_spin_orbit_eV": 3.96, "gap_type_with_spin_orbit": "direct, or nearly so", "least_direct_gap_with_spin_orbit_eV": 3.96}, "ground_state": {"method": "r²SCAN", "program": "dft", "energy_above_hull_meV_per_atom": 2, "band_gap_eV": 3.24, "band_gap_with_spin_orbit_eV": 3.22, "magnetic_order": "none"}, "run_times": {"this_property": ["HSE06 single point with band energies, 2 runs (10 atoms, bands at 2 k-points): 8 s (3×3×3 k-mesh) and 22 s (50 k-points) on 16 vCPUs (Intel Xeon).", "HSE06+SOC single point with band energies (10 atoms, 3×3×3 k-mesh, bands at 2 k-points): 50 s on 16 vCPUs (AMD EPYC).", "Together these used 21 vCPU-minutes."]}}